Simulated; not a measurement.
{"formula": "RbNdTa2O7", "space_group": "P4/mmm", "property": "band gap under pressure", "method": {"name": "r²SCAN, from cells of slightly less and more volume with the shape and atoms relaxed, at 0 K", "program": "our DFT code", "known_error": "In our tests of r²SCAN on nine mostly stiff crystals without moments, the gap's dE/d ln V was on average 1.0 eV from the measured one and its dE/dP 7 meV per GPa, though a soft crystal's error per GPa can be many times that; none of those tests used our PAW files with 4f in the core."}, "notes": ["With 4f held in the core, the band edges are those of the other electrons, and the real crystal may have a 4f level between them.", "The slopes leave out spin–orbit coupling, which can change them.", "The remaining notes are on the crystal's structure and ground state.", "Nd is calculated as trivalent, with its 4f electrons held in the core, so their moment and levels are left out. Its PAW file is pslibrary's, regenerated with an added f projector that was set by agreement with VASP.", "The gap in r²SCAN is usually too narrow, but the 4f levels that are left out, above all Pr's and Tb's, can really lie inside a wide gap, and make the real one narrower still.", "The ground state's values with spin–orbit coupling are our DFT code's without it, plus the changes that VASP finds in r²SCAN, since our DFT code can't add it with our PAW files that hold 4f electrons in the core."], "caution": "Some of these results are doubtful; see the notes after them.", "values": {"gap_slope_with_pressure_meV_per_GPa": 8.6, "gap_slope_with_log_volume_eV": -0.7, "least_direct_gap_slope_with_log_volume_eV": null, "hydrostatic_bulk_modulus_GPa": 81.7}, "structure": {"cell": {"a": 3.864, "c": 11.187}, "sites": [["Rb", "1a", 0, 0, 0], ["Nd", "1b", 0, 0, 0.5], ["Ta", "2h", 0.5, 0.5, 0.2985], ["O", "1d", 0.5, 0.5, 0.5], ["O", "2h", 0.5, 0.5, 0.1388], ["O", "4i", 0, 0.5, 0.3381]], "relaxed_in": "r²SCAN", "starting_structure": "a calculated one from the Open Quantum Materials Database"}, "ground_state": {"method": "r²SCAN", "program": "our DFT code", "energy_above_hull_meV_per_atom": 42, "band_gap_eV": 2.65, "band_gap_with_spin_orbit_eV": 2.61, "magnetic_order_without_4f_moments": "none"}, "notes_on_the_results": {"notes": ["With 2% less and more volume (steps of 0.02 in ln V), and the shape and atoms relaxed, the pressure changes by +1.75 and −1.51 GPa, which is a bulk modulus of 81.7 GPa. Each 1% of volume changes a by 0.20% and c by 0.61%.", "The r²SCAN gap changes by +14 meV when squeezed and by −14 meV when stretched, so dE/d ln V is −0.70 eV and dE/dP is 8.6 meV per GPa.", "The least direct gap changes by −38 meV when squeezed and by +29 meV when stretched. Those make no single slope. The squeezed side alone gives a dE/d ln V of 1.90 eV and the stretched side 1.46, and neither counts as a result.", "A slope of under 1 eV in the volume is within the method's error, so even its sign is unsure."]}, "run_times": {"this_property": ["Our DFT code, r²SCAN relaxation in a fixed cell, 5 runs (11 atoms, 256 k-points): from 11 s (4 steps) to 15 s (5 steps) on 16 vCPUs (AMD EPYC), summing to 66 s.", "Our DFT code, r²SCAN single point with band energies, 3 runs (11 atoms, 50 k-points, bands at 24 k-points): 8 to 9 s each on 4 vCPUs (AMD EPYC), summing to 26 s.", "Together these used 19 vCPU-minutes."]}}